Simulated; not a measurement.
{"formula": "Ge2S3", "space_group": "Pnma", "property": "point defect", "of": {"defect": "Cl on S's site", "site": ["S", "4c", 0.1759, 0.25, -0.0011]}, "method": {"name": "HSE06 supercell at one k-point, with the atoms held where r²SCAN+rVV10 left them after a search in PBEsol, and corrected for its size", "program": "VASP 6.6.1, with our DFT code for the band gap and the permittivities, and pydefect 0.10.1 for the correction"}, "notes": ["Only the nearest neighbours are listed, so longer bonds may be left out."], "caution": "Some of these results are doubtful; see the notes after them.", "structure": {"cell": {"a": 8.741, "b": 3.472, "c": 13.639}, "sites": [["Ge", "4c", 0.0546, 0.25, 0.1631], ["Ge", "4c", 0.1523, 0.25, 0.5518], ["S", "4c", 0.025, 0.25, 0.3962], ["S", "4c", 0.1759, 0.25, -0.0011], ["S", "4c", 0.2664, 0.25, 0.709]], "relaxed_in": "r²SCAN+rVV10", "starting_structure": "a guess, made by putting other elements into another crystal's structure, and relaxing or resizing it with learned potentials"}, "values": {"host_band_gap_eV": 0.99, "stable_charges": [1, 0], "further_charges_may_be_stable": true, "transition_levels": [{"charges": "+1/0", "above_valence_band_eV": null, "below_conduction_band_eV": null}]}, "ground_state": {"method": "r²SCAN+rVV10", "program": "our DFT code", "energy_above_hull_meV_per_atom": 83, "magnetic_order": "none"}, "notes_on_the_results": {"notes": ["Charges from +1 to −1 were calculated, in a supercell of 80 atoms whose images lie 11.2 Å apart. There, at one mean-value k-point, away from Γ, VASP relaxed twelve defect structures with PBEsol, and then, with r²SCAN+rVV10, the best at each charge that the defect held. A relaxation stops, often at its first step in the second functional, once it is predicted to gain under 4 meV more in the first or 8 meV in the second, and that gain is counted. One that runs out of steps may have up to 50 meV left. The size correction (after Kumagai and Oba) uses a static permittivity of 13 to 21 by axis. Of three sites it is on the one that is lowest at a charge of +1, by 0.05 and 0.21 eV in PBEsol. Its other charges were started only there, and on another site its levels may differ.", "VASP then ran HSE06 on three of the defect's structures and on the perfect cell, with the atoms held. Those are the states that were stable in r²SCAN or might become so, and the hybrid hasn't tested any other charge. The valence-band top is the perfect cell's highest level, moved by r²SCAN's step from its k-point to the true top, and the gap of 1.0 eV is HSE06's by our DFT code.", "A carrier is widely spread in the hybrid. In so small a cell its exchange with itself and the size correction then make its level too deep, so that isn't settled.", "As the Fermi level rises through the gap, the defect's charge goes from +1 to 0. (+1/0) isn't settled, and came out 0.81 eV above the valence-band top and 0.18 eV below the conduction-band bottom. No negative state was found to be stable in the gap (though the crossing (0/−1) lies only 0.10 eV inside the conduction band).", "Counting from the valence-band top, the study from r²SCAN+rVV10's energies, in the same gap, has (+1/0) not settled.", "At a charge of +1, it has 3 Ge at 2.66 to 2.72 Å, where S had 3 Ge at 2.41 to 2.48 Å. At a charge of 0, with one unpaired electron, it has 3 Ge at 2.65 to 2.70 Å, where S had 3 Ge at 2.41 to 2.48 Å.", "At a charge of 0 a carrier has a wide orbital, which in so small a cell gains up to 0.08 eV too much by exchange with itself, so it may be bound that much less. At a charge of 0 the structure wasn't relaxed in the hybrid, and may spread the electron too far in so polar a crystal, so its level may be deeper.", "Not every starting structure settled in the search for a distortion that traps an electron at a charge of +1, so a lower state at a charge of 0 may have been missed. At a charge of −1 the extra electrons spread widely from each of the search's usual starting structures that settled in PBEsol, whose conduction band lies too low. So four distorted starting structures were relaxed again at a k-point where that band lies 0.21 eV higher. None gave a settled structure with those electrons localised in the gap. A DX centre isn't ruled out.", "The remaining notes are on the crystal's structure and ground state.", "At its size, the gap in r²SCAN+rVV10 is typically 20 to 40% too narrow, by our tests, and can be under half the real one."], "on_the_method": {"known_error": "Twenty donors' levels were 0.13 eV from measured ones on average, but the eight deeper than 0.1 eV were 0.3 off and the worst 1.2."}}, "run_times": {"this_property": ["Our DFT code, r²SCAN single point, 2 runs (20 atoms): 10 s (20 k-points) and 21 s (96 k-points) on 4 vCPUs.", "Our DFT code, r²SCAN single point with band energies, 2 runs (20 atoms, 60 k-points): 8 s (bands at 26 k-points) and 14 s (bands at 85 k-points) on 16 vCPUs (AMD EPYC).", "Our DFT code, r²SCAN single point with band energies (20 atoms, 60 k-points, bands at 7 k-points): 15 s on 4 vCPUs (AMD EPYC).", "Our DFT code, HSE06 single point with band energies (20 atoms, 32 k-points, bands at 5 k-points): 3.5 min on 32 vCPUs (AMD EPYC).", "Our DFT code, r²SCAN single point with band energies (20 atoms, 72 k-points, bands at 4 k-points): 23 s on 4 vCPUs (Intel Xeon).", "Our DFT code, r²SCAN DFPT Γ-point phonons, permittivity and Born charges with their ground state (20 atoms, 96 k-points, further k-points of its own for the field's response): 1.8 min on 16 vCPUs (AMD EPYC).", "pydefect, finite-size charge corrections, 14 runs: 2 to 3 s each on 4 vCPUs, summing to 33 s.", "Its runs, timed or not, include those on the perfect crystal, and the semilocal search for the defect's structures."]}}